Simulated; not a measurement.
{"series": "Guests making the same hops into vacancies of amorphous TiB₂, in which only the guest changes", "guest": "V", "host": "amorphous TiB₂", "what": "One V atom on a site of Ti, hopping into a vacancy of that site's element beside it. A real glass needn't diffuse by vacancies, which can close up, above all when it's warm.", "method": "Plane-wave PAW DFT in our DFT code, in neutral cells at the host's own lattice, with a Gaussian smearing of 0.1 eV and no vibrational terms. r²SCAN relaxed the atoms to about 0.025 eV/Å, and ran climbing-image elastic bands to 0.06, at the one k-point (¼, ¼, ¼) and without the program's default test that a top has only one unstable direction. Its energies are single points with a search for lower electronic states, on a shifted 2×2×2 mesh, with a smooth cutoff centred on 510 eV, and are extrapolated to no smearing. PBEsol and RPBE have the same structures, scaled to the host's volume in that functional, with no relaxation or search of their own, so a very low barrier can come out negative. They start from r²SCAN's state, or for a foreign guest from V to Ni afresh, with a moment on it.", "search": "The learned potential PET-MAD-S 1.6 tried 24 random vacancies, each with up to three of its nearest like atoms. 24 stayed open at both ends of a hop with a barrier, and each took its easiest such hop. r²SCAN ran 12 of them for the host's own atom, and these are among those that it confirmed. So they aren't a fair sample of all its sites, and probably favour that atom over a guest. A guest starts from that atom's band. The potential also relaxed three bowed paths for it, and r²SCAN ran the lowest that went another way, if that was about as low. Other neighbours' hops, and the vacancy's way back round the guest, weren't tried.", "definitions": "The substitution energy is that of exchanging a host atom for the guest, with both elements as reservoirs. It and the binding count from any lower state to which the host relaxed once its atom was put back (host_settled_by_eV). A vacancy's formation energy is against its own element too. The binding is positive where the guest makes the vacancy cheaper to form. The barrier is the path's top over its start. The activation over the host's own atom is the guest's barrier, less that atom's on the same hop and less the binding. An element's reference is its crystal, relaxed in each functional: body-centred cubic V; hexagonal close-packed Ti. A rate is (kT/h) exp(−barrier/kT), with that prefactor assumed, for a guest that is already at the start. It ignores the hop back, and so is no rate of diffusion. Neighbours lie within 0.45 Å of the sum of the two covalent radii. Charges and volumes are Bader's, and are null where the program warned of unstable basins at or beside the guest, and for Be, whose charges proved erratic. Moments are Hirshfeld's, and in a host that is otherwise no magnet a small one on the cell alone may be an artefact. atoms_near lists those within 3.6 Å of the guest, by their x, y and z from it in Å. band is at the one k-point, and gives each image's distance of the guest from its start in Å, and its energy in eV. Of the other bands, an unfinished one was usually stopped as too high, so its top is no saddle, and one to no well ends under 0.05 eV below its top. band's_warnings are the program's own codes. estimated_change_at_a_relaxed_volume_eV comes from the pressures and the bulk modulus, and isn't included in any value.", "lab_check": "This sort of host hasn't been checked. In metallic glasses, changes between guests in the main method's mean activation over the host's own atom missed those in measured activation energies of diffusion by 105% of their size.", "known_errors": "Sites differ, and one guest's barriers in one host scatter by a median 60% of their mean. A missed path leaves a barrier too high. Twice as many bowed paths from another seed moved 48 barriers by a mean of 0.000 eV (0.0% of their mean size). Going from the one k-point to the mesh moved 1309 barriers of voids and vacancies by a mean of 0.05 eV (5% of their mean size), and a 3×3×3 mesh then moved 16 voids' barriers by a mean of 0.02 eV (1% of their mean size). VASP's r²SCAN, on the same structures, differed from 23 barriers by a mean of 0.005 eV (0.5% of their mean size). The test of a top's order left 13 voids' barriers unchanged, 12 of them in metallic glasses. Three more, in trial cells of nitrides, gave no comparison, as the repeat found a lower start. No larger cell was tried.", "the_host": {"cells": "3 periodic cells with no surface, chosen from four or five for a low energy and no strong Bragg peak, though so small a cell can be partly ordered or demixed. Learned potentials quenched them from the melt (NEP89, under 1 GPa, at about 100 and 500 K/ps). The learned PET-MAD-S 1.6 annealed each briefly and kept whichever of 450 or more local disturbances, swaps of unlike atoms among them, lowered it, and r²SCAN relaxed it to about zero stress. Such a glass can still settle further, and a deposited film can be more porous, less pure or crystalline.", "atoms_in_a_cell": {"B": 80, "Ti": 40}, "in_r²SCAN_without_spin": {"density_g_cm3": 4.17, "one_cell's_rough_bulk_modulus_GPa": 210, "states_at_the_Fermi_level_per_eV_and_atom": 0.28, "mean_Bader_charges_e": {"B": -0.72, "Ti": 1.43}}}, "over_the_hops": {"on_Ti_sites": {"substitution_energy_eV": {"count": 4, "mean": {"r²SCAN": 0.54, "PBEsol": 0.53, "RPBE": 0.47}, "r²SCAN's_range": [0.43, 0.72], "r²SCAN's_standard_error": 0.06, "methods'_agreement_beyond_0.05_eV": {"on_each_member's_sign": {"agree": 4, "disagree": 0}, "on_each_pair's_order": {"agree": 5, "disagree": 0, "too_close_to_tell": 1}}}, "binding_to_the_vacancy_eV": {"count": 4, "mean": {"r²SCAN": -0.06, "PBEsol": -0.06, "RPBE": -0.07}, "r²SCAN's_range": [-0.15, 0.04], "r²SCAN's_standard_error": 0.04, "methods'_agreement_beyond_0.05_eV": {"on_each_member's_sign": {"agree": 3, "disagree": 0, "too_close_to_tell": 1}, "on_each_pair's_order": {"agree": 4, "disagree": 0, "too_close_to_tell": 2}}}, "barrier_eV": {"count": 4, "mean": {"r²SCAN": 1.94, "PBEsol": 2.1, "RPBE": 1.95}, "r²SCAN's_range": [2.47], "r²SCAN's_standard_error": 0.2, "methods'_agreement_beyond_0.05_eV": {"on_each_member's_sign": {"agree": 4, "disagree": 0}, "on_each_pair's_order": {"agree": 5, "disagree": 0, "too_close_to_tell": 1}}}, "activation_over_the_host's_own_atom_eV": {"count": 4, "mean": {"r²SCAN": 0.28, "PBEsol": 0.42, "RPBE": 0.34}, "r²SCAN's_range": [-0.04, 0.41], "r²SCAN's_standard_error": 0.11, "methods'_agreement_beyond_0.05_eV": {"on_each_member's_sign": {"agree": 3, "disagree": 0, "too_close_to_tell": 1}, "on_each_pair's_order": {"agree": 3, "disagree": 0, "too_close_to_tell": 3}}}}}, "hops": [{"hop": 1, "cell": 2, "between_sites_of": "Ti", "barrier_eV": {"r²SCAN": 1.96, "PBEsol": 2.02, "RPBE": 1.88}, "end_over_start_eV": {"r²SCAN": 0.95, "PBEsol": 0.9, "RPBE": 0.9}, "substitution_energy_eV": {"r²SCAN": 0.43, "PBEsol": 0.42, "RPBE": 0.36}, "binding_to_the_vacancy_eV": {"r²SCAN": -0.15, "PBEsol": -0.14, "RPBE": -0.14}, "activation_over_the_host's_own_atom_eV": {"r²SCAN": 0.41, "PBEsol": 0.44, "RPBE": 0.38}, "barrier_of_the_host's_own_atom_eV": {"r²SCAN": 1.7, "PBEsol": 1.71, "RPBE": 1.64}, "vacancy's_formation_energy_with_no_guest_eV": {"r²SCAN": 2.41, "PBEsol": 2.81, "RPBE": 2.27}, "log10_of_the_hop's_rate_per_s": {"100 °C": {"r²SCAN": -13.5, "PBEsol": -14.3, "RPBE": -12.5, "spread": 1.8}, "400 °C": {"PBEsol": -1.9, "RPBE": -0.9}}, "in_r²SCAN": {"with_no_vacancy": {"distance_from_the_site_Å": 0.1, "neighbours": {"B": {"count": 8, "shortest_Å": 2.19, "mean_Å": 2.28}, "Ti": {"count": 8, "shortest_Å": 2.64, "mean_Å": 3.06}}, "charge_e": 1.09, "volume_Å³": 9.9, "moment_μB": 0.0, "cell's_moment_μB": 0.5}, "at_the_start": {"neighbours": {"B": {"count": 9, "shortest_Å": 2.18, "mean_Å": 2.32}, "Ti": {"count": 6, "shortest_Å": 2.88, "mean_Å": 3.08}}, "charge_e": 1.21, "volume_Å³": 10.1, "moment_μB": 0.0, "atoms_near": "B -1.24 1.19 -1.34; B -0.68 -1.28 1.68; B 1.33 1.11 1.40; B 0.26 -2.15 0.52; B 2.24 0.16 0.23; B -0.13 2.00 1.17; B 1.83 -1.46 -0.12; B -2.01 -0.39 -1.24; B -1.60 2.25 0.09; Ti -1.99 -2.08 0.07; Ti 1.68 -1.22 2.18; Ti -0.22 0.42 2.98; Ti 0.61 -2.35 -1.85; B 1.42 2.65 0.57; B 2.50 1.72 -0.66; Ti 0.78 2.26 -2.21; Ti -0.55 -0.13 -3.23; B -1.83 -1.88 -2.29"}, "at_the_top": {"neighbours": {"B": {"count": 7, "shortest_Å": 2.08, "mean_Å": 2.29}, "Ti": {"count": 4, "shortest_Å": 2.63, "mean_Å": 2.97}}, "charge_e": 1.17, "volume_Å³": 10.4, "moment_μB": 0.7, "cell's_moment_μB": 0.5, "moment's_size_in_each_method_μB": {"r²SCAN": 0.7, "PBEsol": 0.0, "RPBE": 0.0}}, "moving_most_across_the_top": "the guest", "at_the_end": {"neighbours": {"B": {"count": 11, "shortest_Å": 2.17, "mean_Å": 2.35}, "Ti": {"count": 4, "shortest_Å": 2.65, "mean_Å": 2.86}}, "charge_e": 1.16, "volume_Å³": 9.5, "moment_μB": 0.1, "cell's_moment_μB": 0.0}, "jump_Å": 2.3, "neighbours_left_behind": 8, "other_atoms_that_moved_over_1_Å": [], "band": [[0.0, 0.0], [0.1, 0.11], [0.5, 0.76], [1.0, 1.71], [1.4, 2.02], [1.8, 1.73], [2.1, 1.1], [2.3, 0.97]], "moved_with_spin": true, "rise_in_the_cell's_pressure_from_start_to_top_GPa": 0.71, "estimated_change_at_a_relaxed_volume_eV": {"barrier": 0.03}}}, {"hop": 2, "cell": 2, "between_sites_of": "Ti", "barrier_eV": {"PBEsol": 1.73, "RPBE": 1.63}, "end_over_start_eV": {"r²SCAN": 0.35, "PBEsol": 0.36, "RPBE": 0.45}, "substitution_energy_eV": {"r²SCAN": 0.72, "PBEsol": 0.7, "RPBE": 0.65}, "binding_to_the_vacancy_eV": {"r²SCAN": 0.04, "PBEsol": 0.06, "RPBE": 0.04}, "activation_over_the_host's_own_atom_eV": {"r²SCAN": -0.04, "PBEsol": 0.21, "RPBE": 0.09}, "barrier_of_the_host's_own_atom_eV": {"r²SCAN": 1.49, "PBEsol": 1.47}, "vacancy's_formation_energy_with_no_guest_eV": {"r²SCAN": 3.32, "PBEsol": 3.61, "RPBE": 3.05}, "log10_of_the_hop's_rate_per_s": {"100 °C": {"r²SCAN": -7.3, "PBEsol": -10.4, "RPBE": -9.1, "spread": 3.1}, "400 °C": {"r²SCAN": 2.0, "PBEsol": 0.2, "RPBE": 1.0, "spread": 1.8}}, "in_r²SCAN": {"with_no_vacancy": {"distance_from_the_site_Å": 0.1, "neighbours": {"B": {"count": 9, "shortest_Å": 2.23, "mean_Å": 2.38}, "Ti": {"count": 7, "shortest_Å": 2.71, "mean_Å": 3.05}}, "charge_e": 1.08, "volume_Å³": 10.2, "moment_μB": 0.7, "cell's_moment_μB": 1.2, "moment's_size_in_each_method_μB": {"r²SCAN": 0.7, "PBEsol": 0.0, "RPBE": 0.0}}, "at_the_start": {"neighbours": {"B": {"count": 9, "shortest_Å": 2.22, "mean_Å": 2.37}, "Ti": {"count": 6, "shortest_Å": 2.64, "mean_Å": 3.04}}, "charge_e": 1.12, "volume_Å³": 10.1, "moment_μB": 0.1, "cell's_moment_μB": 0.7, "atoms_near": "B -2.12 -0.22 -0.60; B 2.24 -0.04 -0.19; B -0.75 2.10 0.34; B 0.23 1.93 -1.16; B 1.64 -0.70 1.48; B -2.02 -1.04 0.87; B 0.93 -1.47 -1.71; B 1.78 1.45 -0.92; Ti 1.57 1.70 1.27; B -2.29 1.18 0.64; B 0.65 0.29 2.76; Ti -1.27 -2.40 -1.02; Ti -0.76 -0.41 -2.77; Ti -2.01 1.76 -1.62; Ti -0.55 -2.26 2.09; B -2.37 0.08 2.28; B -2.82 -0.64 -2.03; Ti -1.00 2.04 2.72; B 3.37 -0.04 1.12; B 0.97 -3.12 -1.39"}, "at_the_top": {"neighbours": {"B": {"count": 7, "shortest_Å": 2.1, "mean_Å": 2.39}, "Ti": {"count": 6, "shortest_Å": 2.99, "mean_Å": 3.24}}, "charge_e": 1.16, "volume_Å³": 12.2, "moment_μB": 1.6, "cell's_moment_μB": 1.7, "moment's_size_in_each_method_μB": {"r²SCAN": 1.6, "PBEsol": 1.1, "RPBE": 1.3}, "atoms_near": "B -0.07 -0.20 -2.09; B 0.34 0.71 1.98; B 1.18 1.73 -0.46; B -0.25 -1.76 -1.47; B 1.93 1.32 1.07; B 0.44 -0.92 2.48; B 2.58 0.79 -0.65; Ti -1.76 -0.91 2.23; Ti -2.59 -1.05 -1.09; B -2.88 0.30 0.82; Ti 0.24 2.94 1.15; B -2.96 1.16 -0.61; B -0.06 -2.50 2.14; Ti 1.46 1.42 -2.60; B -1.04 -1.21 -3.00; Ti -1.26 -3.21 0.33; B 0.76 -3.11 -1.35; B -0.60 1.80 2.92; B 0.76 3.18 -1.23; Ti -1.92 0.96 -2.80"}, "moving_most_across_the_top": "the guest", "at_the_end": {"neighbours": {"B": {"count": 10, "shortest_Å": 2.15, "mean_Å": 2.42}, "Ti": {"count": 3, "shortest_Å": 3.03, "mean_Å": 3.18}}, "charge_e": 1.26, "volume_Å³": 11.2, "moment_μB": 1.4, "cell's_moment_μB": 0.9, "moment's_size_in_each_method_μB": {"r²SCAN": 1.4, "PBEsol": 0.0, "RPBE": 0.7}}, "jump_Å": 3.26, "neighbours_left_behind": 11, "other_atoms_that_moved_over_1_Å": [], "band": [[0.0, 0.0], [0.2, 0.07], [0.5, 0.74], [1.2, 1.26], [1.8], [2.5, 1.04], [2.8, 0.78], [3.1, 0.59], [3.2, 0.37], [3.2, 0.36], [3.3, 0.31]], "moved_with_spin": true, "rise_in_the_cell's_pressure_from_start_to_top_GPa": 0.24, "estimated_change_at_a_relaxed_volume_eV": {"barrier": 0.0}}}, {"hop": 3, "cell": 3, "between_sites_of": "Ti", "barrier_eV": {"r²SCAN": 1.82, "PBEsol": 1.99, "RPBE": 1.83}, "end_over_start_eV": {"r²SCAN": -0.11, "PBEsol": -0.3, "RPBE": -0.16}, "substitution_energy_eV": {"r²SCAN": 0.57, "PBEsol": 0.55, "RPBE": 0.5}, "binding_to_the_vacancy_eV": {"r²SCAN": -0.07, "PBEsol": -0.07, "RPBE": -0.09}, "activation_over_the_host's_own_atom_eV": {"r²SCAN": 0.38, "PBEsol": 0.55, "RPBE": 0.46}, "barrier_of_the_host's_own_atom_eV": {"r²SCAN": 1.51, "PBEsol": 1.51, "RPBE": 1.46}, "vacancy's_formation_energy_with_no_guest_eV": {"r²SCAN": 3.97, "PBEsol": 4.35, "RPBE": 3.72}, "log10_of_the_hop's_rate_per_s": {"100 °C": {"r²SCAN": -11.7, "PBEsol": -14.0, "RPBE": -11.8, "spread": 2.3}, "400 °C": {"r²SCAN": -0.5, "PBEsol": -1.7, "RPBE": -0.5, "spread": 1.2}}, "in_r²SCAN": {"with_no_vacancy": {"distance_from_the_site_Å": 0.1, "neighbours": {"B": {"count": 9, "shortest_Å": 2.13, "mean_Å": 2.32}, "Ti": {"count": 8, "shortest_Å": 2.85, "mean_Å": 3.15}}, "charge_e": 1.19, "volume_Å³": 9.7, "moment_μB": 0.0}, "at_the_start": {"neighbours": {"B": {"count": 9, "shortest_Å": 2.1, "mean_Å": 2.32}, "Ti": {"count": 7, "shortest_Å": 2.83, "mean_Å": 3.18}}, "charge_e": 1.23, "volume_Å³": 9.9, "moment_μB": 0.7, "cell's_moment_μB": 1.0, "moment's_size_in_each_method_μB": {"r²SCAN": 0.7, "PBEsol": 0.0, "RPBE": 0.0}, "atoms_near": "B 1.38 0.80 -1.37; B -2.04 0.74 -0.30; B -0.94 2.00 -0.29; B 1.59 -0.94 -1.35; B -2.11 -0.92 0.06; B 0.68 -0.79 2.14; B 0.12 1.77 -1.62; B 1.48 0.68 1.77; B -1.84 -0.70 -1.67; Ti -0.16 -2.42 -1.45; Ti 1.60 -2.34 0.65; Ti 3.12 0.49 -0.06; B -0.83 0.07 3.05; Ti 0.01 -0.01 -3.18; Ti -1.44 -2.03 2.06; B -0.50 1.82 2.88; Ti -2.82 0.65 1.90; B 2.48 0.09 -2.44; Ti -2.05 1.55 -2.38; B -0.56 -3.50 0.51"}, "at_the_top": {"neighbours": {"B": {"count": 9, "shortest_Å": 2.06, "mean_Å": 2.37}, "Ti": {"count": 4, "shortest_Å": 3.08, "mean_Å": 3.36}}, "charge_e": 1.28, "volume_Å³": 10.6, "cell's_moment_μB": 1.6, "moment's_size_in_each_method_μB": {"PBEsol": 0.9, "RPBE": 1.2}, "atoms_near": "B -1.58 0.54 -1.20; B 1.39 -1.30 0.98; B 0.77 0.80 2.00; B -1.31 1.89 -0.11; B 0.85 -0.83 -1.98; B -0.90 0.30 2.15; B -0.39 0.16 -2.38; B -2.20 -0.96 -1.19; B 2.25 0.05 1.62; B -2.13 1.41 1.34; B 0.28 -2.40 1.60; B -1.18 -1.47 2.32; B 1.61 2.21 1.34; Ti 2.76 -1.06 -0.84; Ti -3.14 -0.86 1.09; Ti -1.20 2.34 -2.24; Ti -0.55 2.64 2.23; B 1.21 -2.56 -2.17"}, "moving_most_across_the_top": "the guest", "at_the_end": {"neighbours": {"B": {"count": 12, "shortest_Å": 2.3, "mean_Å": 2.42}, "Ti": {"count": 5, "shortest_Å": 2.74, "mean_Å": 3.02}}, "charge_e": 1.19, "volume_Å³": 9.6, "moment_μB": 0.0}, "jump_Å": 2.94, "neighbours_left_behind": 11, "other_atoms_that_moved_over_1_Å": [], "band": [[0.0, 0.0], [0.1, 0.09], [0.8, 0.66], [1.3, 0.73], [1.3, 1.35], [1.7, 1.79], [2.7, 0.29], [2.9, -0.24]], "moved_with_spin": true, "rise_in_the_cell's_pressure_from_start_to_top_GPa": 0.64, "estimated_change_at_a_relaxed_volume_eV": {"barrier": 0.01}}}, {"hop": 4, "cell": 3, "between_sites_of": "Ti", "barrier_eV": {"r²SCAN": 2.47, "PBEsol": 2.66, "RPBE": 2.45}, "end_over_start_eV": {"r²SCAN": 0.36, "PBEsol": 0.34, "RPBE": 0.36}, "substitution_energy_eV": {"r²SCAN": 0.46, "PBEsol": 0.44, "RPBE": 0.39}, "binding_to_the_vacancy_eV": {"r²SCAN": -0.07, "PBEsol": -0.08, "RPBE": -0.07}, "activation_over_the_host's_own_atom_eV": {"r²SCAN": 0.38, "PBEsol": 0.49, "RPBE": 0.45}, "barrier_of_the_host's_own_atom_eV": {"r²SCAN": 2.16, "PBEsol": 2.25, "RPBE": 2.08}, "vacancy's_formation_energy_with_no_guest_eV": {"r²SCAN": 3.67, "PBEsol": 3.9, "RPBE": 3.43}, "log10_of_the_hop's_rate_per_s": {"100 °C": {"r²SCAN": -20.4, "PBEsol": -23.0, "RPBE": -20.2, "spread": 2.8}, "400 °C": {"r²SCAN": -5.3, "PBEsol": -6.8, "RPBE": -5.2, "spread": 1.6}}, "in_r²SCAN": {"with_no_vacancy": {"distance_from_the_site_Å": 0.1, "neighbours": {"B": {"count": 8, "shortest_Å": 2.22, "mean_Å": 2.29}, "Ti": {"count": 8, "shortest_Å": 2.74, "mean_Å": 3.02}}, "charge_e": 1.1, "volume_Å³": 9.9, "moment_μB": 0.0}, "at_the_start": {"neighbours": {"B": {"count": 8, "shortest_Å": 2.2, "mean_Å": 2.29}, "Ti": {"count": 7, "shortest_Å": 2.74, "mean_Å": 3.04}}, "charge_e": 1.16, "volume_Å³": 10.0, "moment_μB": 0.0, "atoms_near": "B 1.61 1.49 0.10; B -1.03 -1.86 0.67; B -0.60 -0.84 1.98; B -0.24 0.03 -2.23; B -1.77 0.50 -1.40; B 0.80 -1.28 -1.77; B 0.38 -2.27 -0.40; B -1.78 1.73 -0.13; Ti 1.62 0.33 2.18; Ti -1.50 -1.84 -1.60; Ti 1.98 0.65 -2.10; Ti 0.07 2.48 -1.65; B -2.05 1.56 1.60; Ti -2.99 -0.43 0.74; Ti 2.64 -1.88 -0.48; Ti 0.98 -2.61 1.93; B 1.38 3.24 0.26"}, "at_the_top": {"neighbours": {"B": {"count": 7, "shortest_Å": 2.12, "mean_Å": 2.37}, "Ti": {"count": 4, "shortest_Å": 2.57, "mean_Å": 2.91}}, "charge_e": 1.16, "volume_Å³": 10.9, "moment_μB": 1.3, "cell's_moment_μB": 1.4, "moment's_size_in_each_method_μB": {"r²SCAN": 1.3, "PBEsol": 0.0, "RPBE": 0.7}, "atoms_near": "B -1.89 0.50 0.82; B -1.72 0.73 -1.06; B 2.05 0.37 -0.68; B -0.21 -1.98 1.15; B -1.48 1.98 0.28; Ti 2.00 -1.00 1.26; B -1.41 -0.59 -2.18; B 1.61 2.05 -0.61; Ti 0.36 1.40 -2.57; Ti -1.09 -0.63 2.73; B 1.06 0.55 2.77; B -0.67 -2.97 -0.15; Ti -2.70 -1.55 -0.05; B 0.12 -1.06 -2.96; B 0.48 3.18 -0.99; B -0.62 3.40 0.34"}, "moving_most_across_the_top": "the guest", "at_the_end": {"neighbours": {"B": {"count": 9, "shortest_Å": 2.15, "mean_Å": 2.32}, "Ti": {"count": 7, "shortest_Å": 2.81, "mean_Å": 3.19}}, "charge_e": 1.25, "volume_Å³": 9.9, "moment_μB": 0.0}, "jump_Å": 2.82, "neighbours_left_behind": 11, "other_atoms_that_moved_over_1_Å": [], "band": [[0.0, 0.0], [0.4, 0.51], [0.9, 1.62], [1.4, 2.6], [1.9, 2.13], [2.4, 0.95], [2.8, 0.45]], "moved_with_spin": true, "rise_in_the_cell's_pressure_from_start_to_top_GPa": 0.67, "estimated_change_at_a_relaxed_volume_eV": {"barrier": 0.02}}}], "run_times": ["r²SCAN relaxations and elastic bands in our DFT code, for a hop into a vacancy, 4 runs (119 atoms): 24 to 36 s each on one H200.", "searches for lower electronic states, and single points in r²SCAN, PBEsol and RPBE, in our DFT code, 6 runs (119 to 120 atoms): 23 to 74 s each on one H200.", "a search for paths on the learned potential PET-MAD-S 1.6, 4 runs (119 atoms): 587 to 819 s each on 4 vCPUs (AMD EPYC, Intel Xeon).", "r²SCAN relaxations and elastic bands in our DFT code, for a hop into a vacancy, 4 runs (119 atoms): 48 to 79 s each on one H100.", "searches for lower electronic states, and single points in r²SCAN, PBEsol and RPBE, in our DFT code, 9 runs (119 to 120 atoms): 25 to 70 s each on one H100.", "r²SCAN relaxations in our DFT code, of a guest on the host's site, 4 runs (120 atoms): 116 to 331 s each on 8 vCPUs (AMD EPYC 9755).", "r²SCAN relaxation of an element's crystal in our DFT code, 2 runs (1 to 2 atoms): 10 to 12 s each on 8 vCPUs (AMD EPYC).", "PBEsol relaxation of an element's crystal in our DFT code, 2 runs (1 to 2 atoms): 8 s each on 8 vCPUs (AMD EPYC).", "RPBE relaxation of an element's crystal in our DFT code, 2 runs (1 to 2 atoms): 8 s each on 8 vCPUs (AMD EPYC)."]}